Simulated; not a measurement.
{"material": "amorphous Ti₀.₈B₀.₂O₁.₉ on GaN", "family": "amorphous insulators on GaN and silicon carbide", "design": {"channel": "GaN", "host": "Ti", "guest": "B", "share": 0.2, "nitrogen": 0}, "what": "band alignment of amorphous Ti₀.₈B₀.₂O₁.₉ on GaN(0001)", "method": "The line-up is the mean of 10 stacks in r²SCAN, and the insulator's edges are the median of 6 vibrating cells in dielectric-dependent PBE0. All were quenched with the learned potential PET-MAD. The channel's edges are HSE06's, with spin–orbit coupling. The code is our DFT code, but for the channel's lattice and spin–orbit shift and the permittivity, which are VASP's. The interfaces are abrupt, with no interlayer. A stack has a gap if r²SCAN gives it over 0.3 eV at its one k-point. The others are averaged in, and the barriers are unsound if they are the majority. VASP is version 6.6.1, in our patched build r9 for the channel, and our patched build r10 for the permittivity. Stacks and cells of the glass are tested by their structures, with limits of our own, and those that fail are left out of the means. A stack fails if no chain of bonds leads through its insulator, if it holds a molecule of N₂, or if it partly crystallised. A cell of the glass fails for either of the last two reasons, and also counts as partly crystallised if neighbouring cations' bond-order vectors q₆ overlap by over 0.5 on average. One with a bond between two anions is also run in r²SCAN on 2×2×2 k-points, and fails unless it has a gap of at least 0.5 eV there. Any that fail several tests are counted under only one. The method's own check against measurements was made without these tests. In 5 of the 6 cells of the glass that count, the conduction edge passes over a different number of empty levels in the snapshot than at rest, so its shift with the vibrations is partly a change of level. PET-MAD gives forces in two ways, as the gradient of its energy and by a quicker direct prediction, which needn't agree with it. The glass alone was quenched with the gradient. The stacks, and the glasses in the method's own check against measurements, were quenched with the direct forces. On average, the middles of the stacks' films are 101% as dense as the glass. The optical permittivity is from r²SCAN in VASP.", "check_against_measurements": {"summary": "Barriers for holes were compared with 18 photoemission values from three groups, mostly of simple oxides on GaN. A change of insulator within one group's values was 0.63 eV off, against 1.03 eV for predicting no change, but among the metal oxides alone it was hardly better than predicting no change. Barriers for electrons failed the same check (1.6 eV off, no better than no change), and oxynitrides, the interface's own dipole and the other properties are unchecked.", "properties": {"barrier for holes": {"bar": "missed, with an error in a change of 0.63 eV, where 0.5 was allowed and predicting no change gives 1.03", "least_change_taken_as_resolved": "0.65 eV"}}, "failed": {"barrier for electrons": "an error in a change of 1.63 eV, against a bar of 0.50 and 1.60 for predicting no change"}}, "known_limit": "Against 12 measured cases on GaN and SiC, ten of this method's conduction edges were within about 0.8 eV, as often high as low. MgO's was about 3 eV too low, and that of an oxide of Al and Ti 1.5 eV too high. So a change in the barrier for electrons between insulators was no better than predicting none.", "caveats": ["By our own rule, a cell is partly crystallised if its cations' strongest Bragg peak is over half a perfect crystal's. Glassy ones have 0.15 to 0.4 of it, and some lie between.", "The hybrid's gaps of these glasses can miss those of real films by about 2 eV either way. Silica's is 9.9 eV against a measured 8.9 (Afanas'ev and Stesmans, 2000), and MgO's barriers on GaN are 2.3 eV for holes and 0.1 for electrons, against a measured 1.2 and 2.8 (Supardan and colleagues, 2019)."], "against_photoemission": "This very pair wasn't compared. In the check's TiO₂ on GaN, the insulator's conduction edge over the channel's valence edge is 0.53 eV above one group's measured value, and the barrier for holes is 0.34 eV above one group's measured value. This design may miss by another amount.", "percent_of_stacks_with_a_gap": 100.0, "channel_gap_ev": 3.154, "values": {"electron_barrier_ev": 0.942, "hole_barrier_ev": 1.188, "insulator_gap_ev": 5.284, "density_g_cm3": 2.844, "optical_permittivity": 3.871}, "standard_errors_of_sampling": {"electron_barrier_ev": 0.098, "hole_barrier_ev": 0.092, "insulator_gap_ev": 0.125, "density_g_cm3": 0.07, "optical_permittivity": 0.06}, "tests_of_the_structures": {"stacks": {"calculated": 10, "passed": 10}, "cells_of_the_glass": {"calculated": 6, "passed": 6}}, "definitions": "The barrier for holes is the channel's valence edge less the insulator's, and that for electrons is the insulator's conduction edge less the channel's. By our own rule, the glass's valence edge passes over one filled level for every 20 anions, which in oxides usually puts it 0.2 to 0.7 eV under the highest, and with nitrogen can put it further. Its conduction edge passes over up to as many empty levels that are spread over fewer than ten atoms.", "run_times": ["r²SCAN and HSE06 on the channel's crystal in our DFT code (4 atoms): 11 s on 16 vCPUs (Intel Xeon).", "melt and quench of the insulator on the channel with PET-MAD, 10 runs (293 atoms): 709 to 2,145 s each on 16 vCPUs (AMD EPYC, Intel Xeon).", "r²SCAN relaxation of the stack in our DFT code, 10 runs (383 atoms): 518 to 871 s each on 16 vCPUs (AMD EPYC, Intel Xeon).", "melt, quench and vibrations of the glass with PET-MAD, on its energy's gradient, 6 runs (116 atoms): 3,727 to 3,994 s each on 4 vCPUs (AMD EPYC).", "r²SCAN relaxation of the glass in our DFT code, 6 runs (116 atoms): 263 to 800 s each on 16 vCPUs (AMD EPYC, Intel Xeon).", "levels of the glass in our DFT code, once with HSE06 and twice with dielectric-dependent PBE0, 6 runs (116 atoms): 369 to 1,157 s each on 16 vCPUs (AMD EPYC, Intel Xeon)."]}